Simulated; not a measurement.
{"formula": "CoP4O12", "space_group": "P-1", "property": "Bader charges", "method": {"name": "r²SCAN+U (U = 2.3 eV on Co), with Bader's analysis of the density", "program": "our DFT code", "known_error": "In our tests on over 100 crystals, our DFT code's and VASP's mean charges of an element differed by 0.01 e in the median, and by about 0.3 e at most, in perchlorates, where our DFT code's match a calculation with all the electrons."}, "notes": ["Sites are numbered by element in the order of the structure's list, and are given only where an element's atoms differ by 0.05 e or more.", "A Bader charge is not an oxidation state: in a salt it's usually smaller, and in an alloy it also counts how the atoms share the space.", "Our own script averages the atoms' charges, and gives any maximum of the density on a bond between two like atoms of a non-metal or metalloid to those atoms.", "The remaining notes are on the crystal's structure and ground state.", "In our tests on oxides, the gap in r²SCAN with a U missed measured ones by 0.5 eV on average, and was about as often too wide as too narrow.", "r²SCAN+U can choose the wrong magnetic order, or give one to a crystal that really has none.", "With a U, an order of the d orbitals can distort a crystal far more than it really does."], "caution": "The crystal's structure or ground state is in some doubt; see the notes after the results.", "structure": {"cell": {"a": 4.948, "b": 9.394, "c": 10.382, "alpha": 72.81, "beta": 86.44, "gamma": 83.53}, "sites": [["Co", "1a", 0, 0, 0], ["Co", "1g", 0, 0.5, 0.5], ["P", "2i", 0.1523, 0.262, 0.103], ["P", "2i", 0.2658, 0.6217, 0.7189], ["P", "2i", 0.4662, 0.7246, 0.4505], ["P", "2i", 0.4782, 0.9747, 0.1993], ["O", "2i", 0.0625, 0.2011, 0.9961], ["O", "2i", 0.0917, 0.5223, 0.6799], ["O", "2i", 0.1048, 0.7229, 0.8004], ["O", "2i", 0.2215, 0.024, 0.8258], ["O", "2i", 0.2316, 0.3149, 0.537], ["O", "2i", 0.288, 0.4031, 0.0503], ["O", "2i", 0.3098, 0.6186, 0.4107], ["O", "2i", 0.3257, 0.9166, 0.1094], ["O", "2i", 0.3407, 0.7545, 0.5863], ["O", "2i", 0.3474, 0.137, 0.2036], ["O", "2i", 0.4176, 0.8898, 0.354], ["O", "2i", 0.4772, 0.46, 0.213]], "relaxed_in": "r²SCAN+U (U = 2.3 eV on Co)", "starting_structure": "a calculated one from the Alexandria database"}, "values": {"mean_charges_e": {"Co": 1.93, "P": 3.87, "O": -1.45}, "charges_of_unlike_sites_e": {"O1": -1.42, "O2": -1.43, "O3": -1.6, "O4": -1.47, "O5": -1.45, "O6": -1.19, "O7": -1.47, "O8": -1.48, "O9": -1.58, "O10": -1.59, "O11": -1.59, "O12": -1.15}, "mean_basin_volumes_Å3": {"Co": 7.4, "P": 2.9, "O": 16.0}}, "ground_state": {"method": "r²SCAN+U", "program": "our DFT code", "energy_above_hull_meV_per_atom": 84, "magnetic_order": "ferrimagnetic", "kind_of_order_is_decided_in_this_method": false}, "notes_on_the_results": {"notes": ["The basins leave out 8% of the cell, where the density is under 0.001 electrons per bohr³.", "The remaining notes are on the crystal's structure and ground state.", "The crystal's relaxation moved far from the starting structure.", "The crystal's relaxation began in space group C2/m with 34 atoms in the primitive cell, and didn't keep that symmetry.", "The magnetic order is undecided, since the order that was lowest in rougher runs has no final run on this structure.", "The pattern of the opposed spins is in doubt, since the order that was lowest in rougher runs seems to lack a change of structure by which the ground state gained."]}, "run_times": {"this_property": ["Our DFT code, r²SCAN+U single point with Bader charges (34 atoms, 96 k-points, spin-polarised): 2.5 min on 16 vCPUs (AMD EPYC)."]}}